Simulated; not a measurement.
{"formula": "Pd5Ag2Zn", "space_group": "I4/mmm", "property": "relaxed structure and formation energy", "method": {"name": "r²SCAN", "program": "dft", "known_error": "On alloys and other crystals with few anions or none in our tests, it missed measured formation enthalpies by 0.05 eV per atom and volumes by 1.5% on average. Its competing phases and elements may have used any of our builds. Put on one zero, their energies agreed within 0.13 meV per atom in nine of ten, but about one magnetic run in fifty ended in another state."}, "notes": ["A learned potential took the relaxation's first steps, and DFT finished it. No distortion of lower symmetry was looked for, except any that an order of spins or orbitals brings, so the crystal may be unstable against one.", "The hull is built from a list of measured and predicted phases of these elements, in the same method. Most of those were relaxed by a learned potential and then loosely by DFT, which in a few left the potential's cell as it was.", "In our tests the cohesive energies of 22 transition metals missed by 0.4 eV per atom on average, and a compound carries its elements' errors in proportion.", "The states at the Fermi level are averaged over about 0.1 eV.", "A label such as Pd1 counts that element's sites, in the structure's order.", "The formation energy is relative to fcc Pd (ferromagnetic in r²SCAN, unlike the real metal; the moments lower that metal by about 10 meV per Pd atom), fcc Ag and hcp Zn.", "Our list of phases has no other structure of this formula, so none was compared."], "values": {"formation_energy_eV_per_atom": -0.166, "energy_above_hull_meV_per_atom": 53, "cohesive_energy_eV_per_atom": 3.63, "band_gap_eV": 0.0, "states_at_fermi_level_per_eV_per_atom": 0.62, "unenhanced_sommerfeld_coefficient_mJ_per_K2_per_mol_of_atoms": 1.47, "density_g_per_cm3": 11.06, "volume_Å3_per_atom": 15.26, "magnetic_order": "none", "dimensions_of_bonding": 3, "is_polar": false, "nearest_neighbours_Å": {"Pd–Ag": 2.77, "Pd–Pd": 2.77, "Pd–Zn": 2.77}, "neighbours": {"Pd1": "8 Pd at 2.77 Å and 4 Ag at 2.82 Å [cuboctahedron]", "Pd2": "6 Pd (2 at 2.77 and 4 at 2.82 Å), 4 Ag at 2.77 Å and 2 Zn at 2.77 Å [cuboctahedron]", "Ag": "10 Pd (8 at 2.77 and 2 at 2.82 Å) and 2 Zn at 2.82 Å [cuboctahedron]", "Zn": "8 Pd at 2.77 Å and 4 Ag at 2.82 Å [cuboctahedron]"}, "shortest_distances_of_other_pairs_Å": {"Ag–Ag": 3.85}, "lowest_mixture_of_other_formulas": [{"formula": "PdAg", "space_group": "R-3m", "share_of_atoms": 0.5, "formation_energy_eV_per_atom": -0.076, "structure_is_from": "the Materials Project"}, {"formula": "Pd2Zn", "space_group": "Pnma", "share_of_atoms": 0.312, "formation_energy_eV_per_atom": -0.48, "structure_is_from": "the Materials Project"}, {"formula": "Pd8Zn", "space_group": "I4/mmm", "share_of_atoms": 0.188, "formation_energy_eV_per_atom": -0.166, "structure_is_from": "OQMD"}], "energy_above_that_mixture_meV_per_atom": 53}, "structure": {"cell": {"a": 5.633, "c": 7.692}, "sites": [["Pd", "2a", 0, 0, 0], ["Pd", "8f", 0.25, 0.25, 0.25], ["Ag", "4c", 0, 0.5, 0], ["Zn", "2b", 0, 0, 0.5]], "relaxed_in": "r²SCAN", "before_relaxation": {"source": "a calculated one from the Alexandria database", "space_group": "I4/mmm", "cell": {"a": 5.714, "c": 7.706}, "sites": [["Pd", "2a", 0, 0, 0], ["Pd", "8f", 0.25, 0.25, 0.25], ["Ag", "4c", 0, 0.5, 0], ["Zn", "2b", 0, 0, 0.5]]}}, "notes_on_the_results": {"notes": ["No lower state came from starting with parallel spins."]}, "run_times": {"relaxation_and_ground_state": ["The learned potential PET-MAD, first guess at the structure, which DFT may not use (8 atoms): 11 s on 4 vCPUs (Intel Xeon).", "r²SCAN single point, 5 runs (8 atoms): from 11 s (7×7×7 k-mesh, light settings) to 22 s (9×9×9 k-mesh) on 4 vCPUs (Intel Xeon), summing to 90 s.", "r²SCAN relaxation (8 atoms, 7×7×7 k-mesh, 6 steps): 30 s on 4 vCPUs (Intel Xeon).", "r²SCAN relaxation (8 atoms, 9×9×9 k-mesh, 5 steps): 13 s on 16 vCPUs (Intel Xeon).", "r²SCAN single point with band energies (8 atoms, 7×7×7 k-mesh, bands at 163 k-points): 37 s on 4 vCPUs (Intel Xeon).", "Together these used 15 vCPU-minutes."]}}